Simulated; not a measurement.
{"formula": "Na2LaSmS4", "space_group": "P2/m", "property": "refractive index and optical absorption", "method": {"name": "r²SCAN by independent particles, moved to HSE06's gap, without excitons, local fields, phonons or spin–orbit coupling", "program": "our DFT code", "known_error": "We have no test with 4f electrons held in the core, and in our tests on 54 other crystals with direct gaps over 1.2 eV, it missed the refractive index measured below the gap by 3% on average."}, "notes": ["The 4f electrons of Sm are held in the core, so every transition from or to them is missing, and the real crystal can absorb light below these onsets. r²SCAN misplaces the f levels of La, so the transitions from or to them are unreliable.", "The onsets share the error of HSE06's gap. In our tests on six semiconductors with 4f electrons in the core, HSE06's gap was narrower than the measured one, mostly an edge of absorption, by 0.35 eV on average and by up to 0.6.", "The remaining notes are on the crystal's structure and ground state.", "Sm is calculated as trivalent, with its 4f electrons held in the core, so their moment and levels are left out. Its PAW file is pslibrary's, regenerated with an added f projector that was set by agreement with VASP.", "Sm's empty 4f level may really lie below the conduction band, and narrow the gap.", "The gap in r²SCAN is usually too narrow, unless a real 4f level lies inside it."], "values": {"refractive_index_at_long_wavelengths": 2.22, "electronic_permittivity": 4.95, "refractive_index_at_589_nm": 2.34, "refractive_index_at_589_nm_by_polarisation": {"perpendicular to the bc plane": 2.24, "along b": 2.39, "along c": 2.39}, "birefringence_at_long_wavelengths": 0.122, "birefringence_at_589_nm": 0.149, "abbe_number": 14, "onset_of_direct_absorption_at_1_per_μm_eV": 3.7, "onset_above_band_gap_eV": 0.48, "onset_of_direct_absorption_at_10_per_μm_eV": 3.82, "direct_absorption_at_589_nm_per_μm": 0, "efficiency_of_an_ideal_solar_cell_0.5_μm_thick_by_direct_absorption_percent": 0.6}, "structure": {"cell": {"a": 7.047, "b": 4.142, "c": 7.18, "beta": 109.85}, "sites": [["Na", "1a", 0, 0, 0], ["Na", "1f", 0, 0.5, 0.5], ["La", "1e", 0.5, 0.5, 0], ["Sm", "1g", 0.5, 0, 0.5], ["S", "2m", 0.2641, 0, 0.7476], ["S", "2n", 0.2667, 0.5, 0.2619]], "relaxed_in": "r²SCAN", "starting_structure": "a calculated one from the Alexandria database"}, "ground_state": {"method": "r²SCAN", "program": "our DFT code", "energy_above_hull_meV_per_atom": 4, "magnetic_order_without_4f_moments": "none"}, "notes_on_the_results": {"notes": ["Every transition is moved up by 0.50 eV, which makes the least direct gap 3.29 eV, as in HSE06. The band gap in HSE06 is 3.22 eV, and without phonons nothing is absorbed between the two.", "The transition across r²SCAN's least direct gap, at Γ, is weak: its Kane energy 2|p|²/m is 0.05 eV, as a mean over polarisations. That is summed over the 3 transitions within about 0.03 eV of the lowest. The first transition at that point whose mean Kane energy is 1 eV or more lies 0.52 eV higher.", "Direct absorption that is under 1 per μm, but can still matter in a thick piece, begins at the least direct gap of 3.29 eV.", "The polarisations' onsets lie close together: their spread, from where one reaches 1 per μm to where all do, is 0.07 eV.", "Up to 10 eV, the mean ε₂, smoothed by 0.1 eV, has peaks of 6.5 at 4.5 eV and 9.2 at 7.1 eV."]}, "run_times": {"this_property": ["Our DFT code, HSE06 single point with band energies (8 atoms, 54 k-points, bands at 7 k-points): 2.1 min on 16 vCPUs (Intel Xeon).", "Our DFT code, r²SCAN single point with independent-particle optics (8 atoms, 96 k-points, 48-point k-mesh for the optics, 86 bands, k·p interpolation between the k-points): 52 s on 4 vCPUs (Intel Xeon).", "Our DFT code, r²SCAN single point with independent-particle optics (8 atoms, 96 k-points, 1 k-point for the optics, 34 empty bands): 17 s on 4 vCPUs (Intel Xeon).", "Together these used 38 vCPU-minutes."]}}